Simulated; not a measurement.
{"formula": "UOI3", "space_group": "C2/m", "property": "orbital make-up of the electronic states", "method": {"name": "r²SCAN+rVV10, with Löwdin's projections of the states", "program": "our DFT code", "known_error": "In our tests on 61 crystals, our DFT code and VASP agreed within 0.05 eV on a centre and 1 point on a share nine times in ten, but another choice of orbitals often changes a share by 10 to 60% of itself, and typically moves a centre by 0.1 eV, or by 0.3 for an early metal's d and 0.7 for a metal's p."}, "notes": ["Our DFT code projects the states on free atoms' orbitals, made orthogonal by Löwdin's method, and our own script averages over energy, so counts and shares are approximate.", "A shell's centre is the mean energy of the middle 80% of its filled states, over all its element's atoms, and its marks are the means around their 10% and 90% points. Its count includes its share of the bonds, so a formally empty shell has one too.", "What a shell has below the lowest energy that is counted, as in the 2s bands of N, O and F, is left out, so its count can be short.", "Energies are from the valence-band top, and states are counted down to −12 eV. A shell may have gaps between its marks, so its centre is a mean and needn't be a level. Weight in a distant band can pull a mark far out, and the centre too.", "In reality the 5f states of U are much changed by spin–orbit coupling and by correlation, which are left out, so their figures are only a rough guide.", "The shares of the highest filled and the lowest empty state are means over any states that are degenerate with them. Those within 0.3 eV can differ, since a flatter band nearby can outweigh that state.", "The rest of the states lies in shells that aren't named, such as most elements' outer s, or in no orbital, as between the atoms. Most metals' empty p shells aren't projected on, so their neighbours' counts and shares take in part of that weight.", "The d shell of U is wide enough to take in part of the neighbours' states, so its weight in the filled states can be too high.", "These states are calculated without spin–orbit coupling, which would split I 5p.", "The remaining notes are on the crystal's structure and ground state.", "A partly filled 5f shell has several states in r²SCAN, and a calculation can end in one that is up to 0.1 eV per atom above the lowest, with another gap and another ranking of the magnetic orders.", "The ground state's moments on uranium are the spins alone, without the orbital moments that spin–orbit coupling brings. The real moments on uranium, and their order, may be quite different, or they may vanish.", "r²SCAN puts the filled 5f levels of uranium too high and the empty ones too low, so the real gap may be much wider than r²SCAN's, as it was by 1.5 to 2 eV in our tests of three dioxides.", "With spin–orbit coupling a gap in r²SCAN+rVV10 is usually too narrow, so it needn't be nearer the real one than the gap without.", "r²SCAN+rVV10 can choose the wrong magnetic order, or give one to a crystal that really has none."], "caution": "The crystal's structure or ground state is in some doubt; see the notes after the results.", "structure": {"cell": {"a": 18.677, "b": 4.055, "c": 10.291, "beta": 118.83}, "sites": [["U", "4i", 0.1978, 0, 0.3279], ["O", "4i", 0.2751, 0, 0.5814], ["I", "4i", 0.0425, 0, 0.3251], ["I", "4i", 0.3382, 0, 0.2823], ["I", "4i", 0.3809, 0, 0.9379]], "relaxed_in": "r²SCAN+rVV10", "starting_structure": "a guess, made by putting other elements into another crystal's structure, and relaxing or resizing it with learned potentials"}, "values": {"filled_shells": {"U 6d": {"electrons_per_atom": 2.1, "centre_eV": -3.84, "lower_mark_eV": -9.4, "upper_mark_eV": -1.1}, "U 5f": {"electrons_per_atom": 2.7, "centre_eV": -1.33, "lower_mark_eV": -4.4, "upper_mark_eV": -0.3}, "O 2p": {"electrons_per_atom": 4.5, "centre_eV": -4.64, "lower_mark_eV": -5.9, "upper_mark_eV": -2.9}, "I 5p": {"electrons_per_atom": 5.1, "centre_eV": -1.59, "lower_mark_eV": -2.8, "upper_mark_eV": -0.5}}, "shares_within_0.3_eV_of_the_valence_band_top_percent": {"I 5p": 75, "U 5f": 20, "U 6d": 3, "O 2p": 1, "the rest": 1}, "shares_within_0.3_eV_of_the_conduction_band_bottom_percent": {"U 5f": 81, "I 5p": 13, "O 2p": 2, "U 6d": 2, "the rest": 1}, "shares_of_the_highest_filled_state_percent": {"I 5p": 82, "U 5f": 14, "O 2p": 3, "the rest": 1}, "shares_of_the_lowest_empty_state_percent": {"U 5f": 83, "I 5p": 11, "O 2p": 2, "U 6d": 2, "the rest": 1}}, "ground_state": {"method": "r²SCAN+rVV10", "program": "our DFT code", "energy_above_hull_meV_per_atom": 0, "magnetic_order": "antiferromagnetic"}, "notes_on_the_results": {"notes": ["The remaining notes are on the crystal's structure and ground state.", "A distortion to a lower symmetry shifts atoms by up to 0.09 Å, which is averaged out in the structure that is given.", "The ground state's band edges weren't searched for again with spin–orbit coupling, so its gap with that may be too wide."]}, "run_times": {"this_property": ["Our DFT code, r²SCAN+rVV10 single point with density of states (40 atoms, 48 k-points, 168-point k-mesh for the density of states, spin-polarised): 2.7 h on 16 vCPUs (Intel Xeon)."]}}